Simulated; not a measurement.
{"material": "amorphous Ca₀.₇Be₀.₃O₁ on GaN", "family": "amorphous insulators on GaN and silicon carbide", "design": {"channel": "GaN", "host": "Ca", "guest": "Be", "share": 0.3, "nitrogen": 0}, "what": "one periodic stack of amorphous Ca₀.₇Be₀.₃O₁ and GaN(0001), with two interfaces", "formula": "Be19Ca44Ga120H18N120O72", "method": "Quenched from the melt with the learned potential PET-MAD, and partly relaxed in r²SCAN with the channel's inner planes held. The barriers use this stack's line-up, HSE06 edges for the channel, and dielectric-dependent PBE0 edges for the vibrating glass. The channel is two mirrored halves, whose backs are capped with hydrogen and face each other across a gap.", "check_against_measurements": {"summary": "Barriers for holes were compared with 18 photoemission values from three groups, mostly of simple oxides on GaN. A change of insulator within one group's values was 0.63 eV off, against 1.03 eV for predicting no change, but among the metal oxides alone it was hardly better than predicting no change. Barriers for electrons failed the same check (1.6 eV off, no better than no change), and oxynitrides, the interface's own dipole and the other properties are unchecked.", "properties": {"barrier for holes": {"bar": "missed, with an error in a change of 0.63 eV, where 0.5 was allowed and predicting no change gives 1.03", "least_change_taken_as_resolved": "0.65 eV"}}, "failed": {"barrier for electrons": "an error in a change of 1.63 eV, against a bar of 0.50 and 1.60 for predicting no change"}}, "known_limit": "Against 12 measured cases on GaN and SiC, ten of this method's conduction edges were within about 0.8 eV, as often high as low. MgO's was about 3 eV too low, and that of an oxide of Al and Ti 1.5 eV too high. So a change in the barrier for electrons between insulators was no better than predicting none.", "caveats": ["By our own rule, a cell is partly crystallised if its cations' strongest Bragg peak is over half a perfect crystal's. Glassy ones have 0.15 to 0.4 of it, and some lie between.", "The hybrid's gaps of these glasses can miss those of real films by about 2 eV either way. Silica's is 9.9 eV against a measured 8.9 (Afanas'ev and Stesmans, 2000), and MgO's barriers on GaN are 2.3 eV for holes and 0.1 for electrons, against a measured 1.2 and 2.8 (Supardan and colleagues, 2019)."], "quench_ps": 13.8, "partly_crystallised": false, "strongest_bragg_peak_of_the_cations": 0.236, "barriers_ev": {"electrons": 1.331, "holes": 0.937}, "r2scan_gap_at_one_k_point_ev": 1.699, "largest_force_left_ev_angstrom": 0.415, "structure_from_learned_potential": {"lattice_angstrom": [[9.567, 5.524, 0.0], [-9.567, 5.524, 0.0], [0.0, 0.0, 50.686]], "sites_fractional": [["Ga", 0.0011, 0.4966, 0.5532], ["Ga", 0.1706, 0.8376, 0.5502], ["Ga", 0.0041, 0.0063, 0.5554], ["Ga", 0.1749, 0.3354, 0.5536], ["Ga", 0.3302, 0.6686, 0.5545], ["Ga", 0.3405, 0.1689, 0.5529], ["Ga", 0.5027, 0.5065, 0.5546], ["Ga", 0.6698, 0.8344, 0.5561], ["Ga", 0.5091, 0.0008, 0.5538], ["Ga", 0.6779, 0.3332, 0.5552], ["Ga", 0.8404, 0.6702, 0.5554], ["Ga", 0.8428, 0.1671, 0.5534], ["N", 0.1648, 0.6666, 0.5404], ["N", 0.3419, 0.003, 0.5399], ["N", 0.1729, 0.1675, 0.541], ["N", 0.3357, 0.5052, 0.5411], ["N", 0.5015, 0.831, 0.5419], ["N", 0.5093, 0.3383, 0.5426], ["N", 0.6726, 0.6701, 0.5421], ["N", 0.8354, 0.998, 0.5413], ["N", 0.6736, 0.1655, 0.541], ["N", 0.8372, 0.503, 0.5411], ["N", 0.0032, 0.8396, 0.5415], ["N", 0.0073, 0.3338, 0.5402], ["Ga", 0.1664, 0.6657, 0.502], ["Ga", 0.3352, 0.001, 0.5018], ["Ga", 0.1669, 0.1663, 0.5025], ["Ga", 0.3335, 0.5007, 0.5027], ["Ga", 0.5005, 0.8328, 0.503], ["Ga", 0.502, 0.3347, 0.5032], ["Ga", 0.6677, 0.6675, 0.5033], ["Ga", 0.8333, 0.9993, 0.5028], ["Ga", 0.6676, 0.1666, 0.5026], ["Ga", 0.8336, 0.5006, 0.5028], ["Ga", 0.9992, 0.8342, 0.5026], ["Ga", 0.0009, 0.3332, 0.5022], ["N", 0.0, 0.5, 0.4897], ["N", 0.1667, 0.8333, 0.4897], ["N", 0.0, 0.0, 0.4897], ["N", 0.1667, 0.3333, 0.4897], ["N", 0.3333, 0.6667, 0.4897], ["N", 0.3333, 0.1667, 0.4897], ["N", 0.5, 0.5, 0.4897], ["N", 0.6667, 0.8333, 0.4897], ["N", 0.5, 0.0, 0.4897], ["N", 0.6667, 0.3333, 0.4897], ["N", 0.8333, 0.6667, 0.4897], ["N", 0.8333, 0.1667, 0.4897], ["Ga", 0.0, 0.5, 0.4511], ["Ga", 0.1667, 0.8333, 0.4511], ["Ga", 0.0, 0.0, 0.4511], ["Ga", 0.1667, 0.3333, 0.4511], ["Ga", 0.3333, 0.6667, 0.4511], ["Ga", 0.3333, 0.1667, 0.4511], ["Ga", 0.5, 0.5, 0.4511], ["Ga", 0.6667, 0.8333, 0.4511], ["Ga", 0.5, 0.0, 0.4511], ["Ga", 0.6667, 0.3333, 0.4511], ["Ga", 0.8333, 0.6667, 0.4511], ["Ga", 0.8333, 0.1667, 0.4511], ["N", 0.1667, 0.6667, 0.4384], ["N", 0.3333, 1.0, 0.4384], ["N", 0.1667, 0.1667, 0.4384], ["N", 0.3333, 0.5, 0.4384], ["N", 0.5, 0.8333, 0.4384], ["N", 0.5, 0.3333, 0.4384], ["N", 0.6667, 0.6667, 0.4384], ["N", 0.8333, 1.0, 0.4384], ["N", 0.6667, 0.1667, 0.4384], ["N", 0.8333, 0.5, 0.4384], ["N", 0.0, 0.8333, 0.4384], ["N", 1.0, 0.3333, 0.4384], ["Ga", 0.1667, 0.6667, 0.3998], ["Ga", 0.3333, 1.0, 0.3998], ["Ga", 0.1667, 0.1667, 0.3998], ["Ga", 0.3333, 0.5, 0.3998], ["Ga", 0.5, 0.8333, 0.3998], ["Ga", 0.5, 0.3333, 0.3998], ["Ga", 0.6667, 0.6667, 0.3998], ["Ga", 0.8333, 1.0, 0.3998], ["Ga", 0.6667, 0.1667, 0.3998], ["Ga", 0.8333, 0.5, 0.3998], ["Ga", 0.0, 0.8333, 0.3998], ["Ga", 1.0, 0.3333, 0.3998], ["N", 0.0, 0.5, 0.3872], ["N", 0.1667, 0.8333, 0.3872], ["N", 0.0, 0.0, 0.3872], ["N", 0.1667, 0.3333, 0.3872], ["N", 0.3333, 0.6667, 0.3872], ["N", 0.3333, 0.1667, 0.3872], ["N", 0.5, 0.5, 0.3872], ["N", 0.6667, 0.8333, 0.3872], ["N", 0.5, 0.0, 0.3872], ["N", 0.6667, 0.3333, 0.3872], ["N", 0.8333, 0.6667, 0.3872], ["N", 0.8333, 0.1667, 0.3872], ["Ga", 0.0, 0.5, 0.3486], ["Ga", 0.1667, 0.8333, 0.3486], ["Ga", 0.0, 0.0, 0.3486], ["Ga", 0.1667, 0.3333, 0.3486], ["Ga", 0.3333, 0.6667, 0.3486], ["Ga", 0.3333, 0.1667, 0.3486], ["Ga", 0.5, 0.5, 0.3486], ["Ga", 0.6667, 0.8333, 0.3486], ["Ga", 0.5, 0.0, 0.3486], ["Ga", 0.6667, 0.3333, 0.3486], ["Ga", 0.8333, 0.6667, 0.3486], ["Ga", 0.8333, 0.1667, 0.3486], ["N", 0.1667, 0.6667, 0.336], ["N", 0.3333, 1.0, 0.336], ["N", 0.1667, 0.1667, 0.336], ["N", 0.3333, 0.5, 0.336], ["N", 0.5, 0.8333, 0.336], ["N", 0.5, 0.3333, 0.336], ["N", 0.6667, 0.6667, 0.336], ["N", 0.8333, 1.0, 0.336], ["N", 0.6667, 0.1667, 0.336], ["N", 0.8333, 0.5, 0.336], ["N", 0.0, 0.8333, 0.336], ["N", 1.0, 0.3333, 0.336], ["H", 0.3333, 1.0, 0.3158], ["H", 0.1667, 0.1667, 0.3158], ["H", 0.3333, 0.5, 0.3158], ["H", 0.5, 0.8333, 0.3158], ["H", 0.6667, 0.6667, 0.3158], ["H", 0.6667, 0.1667, 0.3158], ["H", 0.8333, 0.5, 0.3158], ["H", 0.0, 0.8333, 0.3158], ["H", 1.0, 0.3333, 0.3158], ["Ga", 0.0035, 0.4998, 0.9994], ["Ga", 0.1678, 0.8299, 0.0021], ["Ga", 0.9994, 0.9991, 0.0079], ["Ga", 0.1644, 0.3319, 0.001], ["Ga", 0.3302, 0.6645, 0.0006], ["Ga", 0.328, 0.1639, 0.9998], ["Ga", 0.4982, 0.4978, 0.9985], ["Ga", 0.6684, 0.8334, 0.9974], ["Ga", 0.5024, 0.0047, 0.0004], ["Ga", 0.6683, 0.3363, 0.0004], ["Ga", 0.8357, 0.6684, 0.997], ["Ga", 0.8364, 0.1711, 0.9997], ["N", 0.1652, 0.6628, 0.0143], ["N", 0.3338, 0.0013, 0.0127], ["N", 0.1651, 0.1669, 0.0143], ["N", 0.3325, 0.4978, 0.0124], ["N", 0.5016, 0.8343, 0.0116], ["N", 0.498, 0.3308, 0.012], ["N", 0.6676, 0.6666, 0.0112], ["N", 0.8324, 0.0015, 0.0122], ["N", 0.6705, 0.1701, 0.0134], ["N", 0.8363, 0.5035, 0.0116], ["N", 0.9991, 0.832, 0.013], ["N", 0.9999, 0.3327, 0.0134], ["Ga", 0.1664, 0.6651, 0.0519], ["Ga", 0.3341, 0.0006, 0.0512], ["Ga", 0.1686, 0.1687, 0.0526], ["Ga", 0.3339, 0.5002, 0.051], ["Ga", 0.5003, 0.8334, 0.0505], ["Ga", 0.5002, 0.3335, 0.0508], ["Ga", 0.667, 0.6666, 0.05], ["Ga", 0.8305, 0.0001, 0.0517], ["Ga", 0.6672, 0.1675, 0.0514], ["Ga", 0.8342, 0.5008, 0.0505], ["Ga", 0.9993, 0.8304, 0.0521], ["Ga", 0.9998, 0.3336, 0.0514], ["N", 0.0, 0.5, 0.0639], ["N", 0.1667, 0.8333, 0.0639], ["N", 0.0, 0.0, 0.0639], ["N", 0.1667, 0.3333, 0.0639], ["N", 0.3333, 0.6667, 0.0639], ["N", 0.3333, 0.1667, 0.0639], ["N", 0.5, 0.5, 0.0639], ["N", 0.6667, 0.8333, 0.0639], ["N", 0.5, 0.0, 0.0639], ["N", 0.6667, 0.3333, 0.0639], ["N", 0.8333, 0.6667, 0.0639], ["N", 0.8333, 0.1667, 0.0639], ["Ga", 0.0, 0.5, 0.1025], ["Ga", 0.1667, 0.8333, 0.1025], ["Ga", 0.0, 0.0, 0.1025], ["Ga", 0.1667, 0.3333, 0.1025], ["Ga", 0.3333, 0.6667, 0.1025], ["Ga", 0.3333, 0.1667, 0.1025], ["Ga", 0.5, 0.5, 0.1025], ["Ga", 0.6667, 0.8333, 0.1025], ["Ga", 0.5, 0.0, 0.1025], ["Ga", 0.6667, 0.3333, 0.1025], ["Ga", 0.8333, 0.6667, 0.1025], ["Ga", 0.8333, 0.1667, 0.1025], ["N", 0.1667, 0.6667, 0.1151], ["N", 0.3333, 1.0, 0.1151], ["N", 0.1667, 0.1667, 0.1151], ["N", 0.3333, 0.5, 0.1151], ["N", 0.5, 0.8333, 0.1151], ["N", 0.5, 0.3333, 0.1151], ["N", 0.6667, 0.6667, 0.1151], ["N", 0.8333, 1.0, 0.1151], ["N", 0.6667, 0.1667, 0.1151], ["N", 0.8333, 0.5, 0.1151], ["N", 0.0, 0.8333, 0.1151], ["N", 1.0, 0.3333, 0.1151], ["Ga", 0.1667, 0.6667, 0.1537], ["Ga", 0.3333, 1.0, 0.1537], ["Ga", 0.1667, 0.1667, 0.1537], ["Ga", 0.3333, 0.5, 0.1537], ["Ga", 0.5, 0.8333, 0.1537], ["Ga", 0.5, 0.3333, 0.1537], ["Ga", 0.6667, 0.6667, 0.1537], ["Ga", 0.8333, 1.0, 0.1537], ["Ga", 0.6667, 0.1667, 0.1537], ["Ga", 0.8333, 0.5, 0.1537], ["Ga", 0.0, 0.8333, 0.1537], ["Ga", 1.0, 0.3333, 0.1537], ["N", 0.0, 0.5, 0.1664], ["N", 0.1667, 0.8333, 0.1664], ["N", 0.0, 0.0, 0.1664], ["N", 0.1667, 0.3333, 0.1664], ["N", 0.3333, 0.6667, 0.1664], ["N", 0.3333, 0.1667, 0.1664], ["N", 0.5, 0.5, 0.1664], ["N", 0.6667, 0.8333, 0.1664], ["N", 0.5, 0.0, 0.1664], ["N", 0.6667, 0.3333, 0.1664], ["N", 0.8333, 0.6667, 0.1664], ["N", 0.8333, 0.1667, 0.1664], ["Ga", 0.0, 0.5, 0.205], ["Ga", 0.1667, 0.8333, 0.205], ["Ga", 0.0, 0.0, 0.205], ["Ga", 0.1667, 0.3333, 0.205], ["Ga", 0.3333, 0.6667, 0.205], ["Ga", 0.3333, 0.1667, 0.205], ["Ga", 0.5, 0.5, 0.205], ["Ga", 0.6667, 0.8333, 0.205], ["Ga", 0.5, 0.0, 0.205], ["Ga", 0.6667, 0.3333, 0.205], ["Ga", 0.8333, 0.6667, 0.205], ["Ga", 0.8333, 0.1667, 0.205], ["N", 0.1667, 0.6667, 0.2176], ["N", 0.3333, 1.0, 0.2176], ["N", 0.1667, 0.1667, 0.2176], ["N", 0.3333, 0.5, 0.2176], ["N", 0.5, 0.8333, 0.2176], ["N", 0.5, 0.3333, 0.2176], ["N", 0.6667, 0.6667, 0.2176], ["N", 0.8333, 1.0, 0.2176], ["N", 0.6667, 0.1667, 0.2176], ["N", 0.8333, 0.5, 0.2176], ["N", 0.0, 0.8333, 0.2176], ["N", 1.0, 0.3333, 0.2176], ["H", 0.3333, 1.0, 0.2377], ["H", 0.1667, 0.1667, 0.2377], ["H", 0.3333, 0.5, 0.2377], ["H", 0.5, 0.8333, 0.2377], ["H", 0.6667, 0.6667, 0.2377], ["H", 0.6667, 0.1667, 0.2377], ["H", 0.8333, 0.5, 0.2377], ["H", 0.0, 0.8333, 0.2377], ["H", 1.0, 0.3333, 0.2377], ["Ca", 0.0181, 0.5628, 0.7893], ["Ca", 0.3946, 0.3263, 0.6114], ["O", 0.3245, 0.2693, 0.8171], ["Ca", 0.9842, 0.1633, 0.7169], ["Ca", 0.6704, 0.6563, 0.6126], ["Ca", 0.7422, 0.9998, 0.856], ["Ca", 0.48, 0.2819, 0.7852], ["Be", 0.039, 0.3615, 0.9509], ["O", 0.7633, 0.6991, 0.6867], ["Be", 0.2259, 0.7299, 0.9527], ["Be", 0.5877, 0.5851, 0.7736], ["O", 0.4549, 0.6767, 0.7137], ["Ca", 0.2964, 0.6512, 0.7531], ["Be", 0.8693, 0.3135, 0.5987], ["Ca", 0.1401, 0.1602, 0.894], ["O", 0.9681, 0.681, 0.9034], ["O", 0.4947, 0.683, 0.9143], ["O", 0.0065, 0.0351, 0.592], ["O", 0.7156, 0.0727, 0.8183], ["O", 0.6737, 0.3193, 0.9634], ["O", 0.6222, 0.4781, 0.9086], ["Ca", 0.0499, 0.8867, 0.6152], ["Ca", 0.0667, 0.7876, 0.8585], ["Ca", 0.8581, 0.5176, 0.6175], ["Be", 0.9561, 0.2751, 0.65], ["Ca", 0.7314, 0.4552, 0.7416], ["O", 0.0631, 0.5482, 0.7455], ["O", 0.6643, 0.8397, 0.5926], ["Be", 0.6785, 0.1802, 0.9617], ["O", 0.5898, 0.7858, 0.8667], ["Ca", 0.3554, 0.1559, 0.7105], ["O", 0.8633, 0.3145, 0.6324], ["Ca", 0.79, 0.2173, 0.7817], ["O", 0.0509, 0.0576, 0.9348], ["Ca", 0.4012, 0.4527, 0.7312], ["O", 0.203, 0.8626, 0.5873], ["Ca", 0.2113, 0.3807, 0.7916], ["Ca", 0.7927, 0.5173, 0.8802], ["Be", 0.4872, 0.3409, 0.892], ["O", 0.1312, 0.2966, 0.9646], ["Ca", 0.0111, 0.8514, 0.6794], ["O", 0.2884, 0.6752, 0.5907], ["O", 0.3979, 0.5287, 0.8324], ["O", 0.9083, 0.156, 0.8909], ["O", 0.4729, 0.0462, 0.6984], ["Be", 0.602, 0.0998, 0.8285], ["Be", 0.478, 0.5603, 0.8062], ["O", 0.5414, 0.0437, 0.857], ["O", 0.599, 0.5331, 0.802], ["Ca", 0.1209, 0.6011, 0.8983], ["O", 0.8251, 0.1863, 0.9626], ["Be", 0.9539, 0.303, 0.9018], ["O", 0.1248, 0.7194, 0.6784], ["Ca", 0.818, 0.9987, 0.6202], ["O", 0.3859, 0.3631, 0.6863], ["Be", 0.0315, 0.3867, 0.7527], ["O", 0.0832, 0.3847, 0.9206], ["O", 0.4854, 0.517, 0.5903], ["Ca", 0.489, 0.5622, 0.8771], ["O", 0.5932, 0.7341, 0.6525], ["O", 0.6161, 0.42, 0.6338], ["Ca", 0.8531, 0.4964, 0.939], ["O", 0.9903, 0.294, 0.6799], ["O", 0.8839, 0.2674, 0.7393], ["Ca", 0.4005, 0.5704, 0.6742], ["Ca", 0.6582, 0.6509, 0.939], ["O", 0.4365, 0.5713, 0.7774], ["O", 0.4859, 0.484, 0.9626], ["O", 0.1107, 0.0589, 0.7037], ["Be", 0.16, 0.6701, 0.6526], ["O", 0.8985, 0.5911, 0.8419], ["O", 0.6867, 0.8496, 0.9615], ["O", 0.5065, 0.3834, 0.8585], ["Be", 0.4112, 0.3917, 0.8351], ["Ca", 0.7127, 0.4399, 0.821], ["O", 0.1794, 0.3816, 0.7463], ["Ca", 0.4777, 0.807, 0.6172], ["O", 0.7729, 0.412, 0.7003], ["Be", 0.3486, 0.0013, 0.5896], ["O", 0.8646, 0.3761, 0.8997], ["Ca", 0.3692, 0.7341, 0.8329], ["O", 0.8665, 0.8442, 0.6432], ["Be", 0.566, 0.8125, 0.8951], ["Be", 0.1868, 0.7271, 0.6], ["Ca", 0.0643, 0.8505, 0.9341], ["Be", 0.7402, 0.7656, 0.6619], ["Ca", 0.0065, 0.498, 0.7014], ["O", 0.0116, 0.3616, 0.7868], ["Ca", 0.6351, 0.4611, 0.6767], ["Ca", 0.667, 0.1705, 0.8921], ["O", 0.4845, 0.9959, 0.5907], ["O", 0.5381, 0.0437, 0.9648], ["Ca", 0.3188, 0.4859, 0.9359], ["O", 0.0367, 0.216, 0.6327], ["O", 0.1976, 0.0076, 0.8748], ["O", 0.7506, 0.9931, 0.7069], ["O", 0.4865, 0.1987, 0.899], ["Ca", 0.6937, 0.7763, 0.7204], ["O", 0.3127, 0.6642, 0.9646], ["O", 0.1028, 0.6904, 0.6261], ["Ca", 0.3589, 0.9409, 0.8901], ["O", 0.1591, 0.8014, 0.9674], ["Ca", 0.3927, 0.1489, 0.8479], ["O", 0.2517, 0.6795, 0.7962], ["O", 0.5528, 0.1926, 0.8157], ["O", 0.5397, 0.9838, 0.6457], ["O", 0.7677, 0.4086, 0.7821], ["Ca", 0.4928, 0.8467, 0.9433], ["Ca", 0.5512, 0.8901, 0.6851], ["O", 0.0149, 0.4771, 0.9636], ["O", 0.1841, 0.3188, 0.59], ["Ca", 0.6084, 0.1858, 0.6227], ["Ca", 0.1625, 0.4769, 0.6142], ["O", 0.1978, 0.0202, 0.6503], ["O", 0.2729, 0.6272, 0.6498], ["O", 0.4764, 0.3016, 0.7429], ["O", 0.8845, 0.1848, 0.5896], ["O", 0.8503, 0.6764, 0.961], ["O", 0.2625, 0.7825, 0.9242], ["O", 0.7276, 0.3197, 0.5895], ["O", 0.2793, 0.159, 0.965], ["O", 0.86, 0.6831, 0.5916], ["Ca", 0.833, 0.0346, 0.933], ["Be", 0.0424, 0.1922, 0.6002], ["Ca", 0.7244, 0.1898, 0.7039], ["Ca", 0.4753, 0.2896, 0.9401], ["O", 0.3492, 0.3476, 0.9041], ["Ca", 0.3316, 0.9409, 0.6637], ["Ca", 0.1639, 0.1884, 0.6666], ["O", 0.6203, 0.9596, 0.9076], ["O", 0.2399, 0.7437, 0.8656], ["Be", 0.153, 0.1678, 0.9542], ["O", 0.6652, 0.6141, 0.7488], ["O", 0.3559, 0.143, 0.5894], ["O", 0.9944, 0.4688, 0.5893]]}, "structure_after_r2scan": {"lattice_angstrom": [[9.567, 5.524, 0.0], [-9.567, 5.524, 0.0], [0.0, 0.0, 50.686]], "sites_fractional": [["Ga", 0.9966, 0.4951, 0.5534], ["Ga", 0.1679, 0.8368, 0.5505], ["Ga", 0.0015, 0.0069, 0.5552], ["Ga", 0.1716, 0.3362, 0.5539], ["Ga", 0.3275, 0.6672, 0.5552], ["Ga", 0.3379, 0.1693, 0.5529], ["Ga", 0.4999, 0.5027, 0.5539], ["Ga", 0.6662, 0.8338, 0.5553], ["Ga", 0.5063, 0.0016, 0.5533], ["Ga", 0.6731, 0.3324, 0.5547], ["Ga", 0.8366, 0.669, 0.5552], ["Ga", 0.8393, 0.1669, 0.5529], ["N", 0.1626, 0.6658, 0.5409], ["N", 0.3384, 0.0025, 0.54], ["N", 0.1706, 0.1686, 0.5411], ["N", 0.3333, 0.505, 0.5413], ["N", 0.4974, 0.8305, 0.5419], ["N", 0.5059, 0.3359, 0.5418], ["N", 0.6695, 0.6692, 0.5418], ["N", 0.8331, 0.9979, 0.5411], ["N", 0.6712, 0.1657, 0.5407], ["N", 0.8341, 0.5024, 0.541], ["N", 0.001, 0.8392, 0.5417], ["N", 0.0047, 0.3339, 0.5401], ["Ga", 0.1662, 0.6656, 0.5024], ["Ga", 0.3348, 0.001, 0.5019], ["Ga", 0.1668, 0.1667, 0.5027], ["Ga", 0.333, 0.5008, 0.5028], ["Ga", 0.4996, 0.8325, 0.503], ["Ga", 0.5015, 0.3341, 0.5029], ["Ga", 0.6674, 0.6674, 0.5032], ["Ga", 0.8331, 0.9993, 0.5027], ["Ga", 0.6674, 0.1667, 0.5024], ["Ga", 0.8333, 0.5006, 0.5028], ["Ga", 0.9989, 0.8342, 0.5028], ["Ga", 0.0009, 0.3335, 0.5022], ["N", 0.0, 0.5, 0.4897], ["N", 0.1667, 0.8333, 0.4897], ["N", 0.0, 0.0, 0.4897], ["N", 0.1667, 0.3333, 0.4897], ["N", 0.3333, 0.6667, 0.4897], ["N", 0.3333, 0.1667, 0.4897], ["N", 0.5, 0.5, 0.4897], ["N", 0.6667, 0.8333, 0.4897], ["N", 0.5, 0.0, 0.4897], ["N", 0.6667, 0.3333, 0.4897], ["N", 0.8333, 0.6667, 0.4897], ["N", 0.8333, 0.1667, 0.4897], ["Ga", 0.0, 0.5, 0.4511], ["Ga", 0.1667, 0.8333, 0.4511], ["Ga", 0.0, 0.0, 0.4511], ["Ga", 0.1667, 0.3333, 0.4511], ["Ga", 0.3333, 0.6667, 0.4511], ["Ga", 0.3333, 0.1667, 0.4511], ["Ga", 0.5, 0.5, 0.4511], ["Ga", 0.6667, 0.8333, 0.4511], ["Ga", 0.5, 0.0, 0.4511], ["Ga", 0.6667, 0.3333, 0.4511], ["Ga", 0.8333, 0.6667, 0.4511], ["Ga", 0.8333, 0.1667, 0.4511], ["N", 0.1667, 0.6667, 0.4384], ["N", 0.3333, 1.0, 0.4384], ["N", 0.1667, 0.1667, 0.4384], ["N", 0.3333, 0.5, 0.4384], ["N", 0.5, 0.8333, 0.4384], ["N", 0.5, 0.3333, 0.4384], ["N", 0.6667, 0.6667, 0.4384], ["N", 0.8333, 1.0, 0.4384], ["N", 0.6667, 0.1667, 0.4384], ["N", 0.8333, 0.5, 0.4384], ["N", 0.0, 0.8333, 0.4384], ["N", 1.0, 0.3333, 0.4384], ["Ga", 0.1667, 0.6667, 0.3998], ["Ga", 0.3333, 1.0, 0.3998], ["Ga", 0.1667, 0.1667, 0.3998], ["Ga", 0.3333, 0.5, 0.3998], ["Ga", 0.5, 0.8333, 0.3998], ["Ga", 0.5, 0.3333, 0.3998], ["Ga", 0.6667, 0.6667, 0.3998], ["Ga", 0.8333, 1.0, 0.3998], ["Ga", 0.6667, 0.1667, 0.3998], ["Ga", 0.8333, 0.5, 0.3998], ["Ga", 0.0, 0.8333, 0.3998], ["Ga", 1.0, 0.3333, 0.3998], ["N", 0.0, 0.5, 0.3872], ["N", 0.1667, 0.8333, 0.3872], ["N", 0.0, 0.0, 0.3872], ["N", 0.1667, 0.3333, 0.3872], ["N", 0.3333, 0.6667, 0.3872], ["N", 0.3333, 0.1667, 0.3872], ["N", 0.5, 0.5, 0.3872], ["N", 0.6667, 0.8333, 0.3872], ["N", 0.5, 0.0, 0.3872], ["N", 0.6667, 0.3333, 0.3872], ["N", 0.8333, 0.6667, 0.3872], ["N", 0.8333, 0.1667, 0.3872], ["Ga", 0.0, 0.5, 0.3486], ["Ga", 0.1667, 0.8333, 0.3486], ["Ga", 0.0, 0.0, 0.3486], ["Ga", 0.1667, 0.3333, 0.3486], ["Ga", 0.3333, 0.6667, 0.3486], ["Ga", 0.3333, 0.1667, 0.3486], ["Ga", 0.5, 0.5, 0.3486], ["Ga", 0.6667, 0.8333, 0.3486], ["Ga", 0.5, 0.0, 0.3486], ["Ga", 0.6667, 0.3333, 0.3486], ["Ga", 0.8333, 0.6667, 0.3486], ["Ga", 0.8333, 0.1667, 0.3486], ["N", 0.1667, 0.6667, 0.336], ["N", 0.3333, 1.0, 0.336], ["N", 0.1667, 0.1667, 0.336], ["N", 0.3333, 0.5, 0.336], ["N", 0.5, 0.8333, 0.336], ["N", 0.5, 0.3333, 0.336], ["N", 0.6667, 0.6667, 0.336], ["N", 0.8333, 1.0, 0.336], ["N", 0.6667, 0.1667, 0.336], ["N", 0.8333, 0.5, 0.336], ["N", 0.0, 0.8333, 0.336], ["N", 1.0, 0.3333, 0.336], ["H", 0.3333, 1.0, 0.3158], ["H", 0.1667, 0.1667, 0.3158], ["H", 0.3333, 0.5, 0.3158], ["H", 0.5, 0.8333, 0.3158], ["H", 0.6667, 0.6667, 0.3158], ["H", 0.6667, 0.1667, 0.3158], ["H", 0.8333, 0.5, 0.3158], ["H", 0.0, 0.8333, 0.3158], ["H", 1.0, 0.3333, 0.3158], ["Ga", 0.0029, 0.4997, 0.999], ["Ga", 0.1668, 0.8297, 0.0017], ["Ga", 0.9986, 0.9993, 0.0074], ["Ga", 0.1636, 0.3323, 0.0007], ["Ga", 0.3295, 0.665, 0.0002], ["Ga", 0.3268, 0.1636, 0.9993], ["Ga", 0.4975, 0.498, 0.9981], ["Ga", 0.6679, 0.8336, 0.9971], ["Ga", 0.5003, 0.0043, 0.0002], ["Ga", 0.6673, 0.3364, 0.0002], ["Ga", 0.835, 0.6685, 0.9967], ["Ga", 0.8349, 0.1707, 0.9995], ["N", 0.1647, 0.6626, 0.0141], ["N", 0.3324, 0.0012, 0.0127], ["N", 0.1646, 0.1675, 0.014], ["N", 0.332, 0.4983, 0.0121], ["N", 0.5011, 0.8346, 0.0114], ["N", 0.497, 0.3309, 0.0117], ["N", 0.667, 0.6666, 0.0109], ["N", 0.8314, 0.0014, 0.012], ["N", 0.6691, 0.17, 0.0132], ["N", 0.8358, 0.5033, 0.0114], ["N", 0.9984, 0.8321, 0.0128], ["N", 0.999, 0.3325, 0.0131], ["Ga", 0.1663, 0.6651, 0.0517], ["Ga", 0.3339, 0.0007, 0.0511], ["Ga", 0.1684, 0.1687, 0.0524], ["Ga", 0.3338, 0.5003, 0.0508], ["Ga", 0.5002, 0.8334, 0.0504], ["Ga", 0.5, 0.3335, 0.0506], ["Ga", 0.6668, 0.6665, 0.0499], ["Ga", 0.8304, 0.0001, 0.0516], ["Ga", 0.667, 0.1675, 0.0513], ["Ga", 0.8342, 0.5008, 0.0503], ["Ga", 0.9991, 0.8305, 0.0518], ["Ga", 0.9997, 0.3336, 0.0512], ["N", 0.0, 0.5, 0.0639], ["N", 0.1667, 0.8333, 0.0639], ["N", 0.0, 0.0, 0.0639], ["N", 0.1667, 0.3333, 0.0639], ["N", 0.3333, 0.6667, 0.0639], ["N", 0.3333, 0.1667, 0.0639], ["N", 0.5, 0.5, 0.0639], ["N", 0.6667, 0.8333, 0.0639], ["N", 0.5, 0.0, 0.0639], ["N", 0.6667, 0.3333, 0.0639], ["N", 0.8333, 0.6667, 0.0639], ["N", 0.8333, 0.1667, 0.0639], ["Ga", 0.0, 0.5, 0.1025], ["Ga", 0.1667, 0.8333, 0.1025], ["Ga", 0.0, 0.0, 0.1025], ["Ga", 0.1667, 0.3333, 0.1025], ["Ga", 0.3333, 0.6667, 0.1025], ["Ga", 0.3333, 0.1667, 0.1025], ["Ga", 0.5, 0.5, 0.1025], ["Ga", 0.6667, 0.8333, 0.1025], ["Ga", 0.5, 0.0, 0.1025], ["Ga", 0.6667, 0.3333, 0.1025], ["Ga", 0.8333, 0.6667, 0.1025], ["Ga", 0.8333, 0.1667, 0.1025], ["N", 0.1667, 0.6667, 0.1151], ["N", 0.3333, 1.0, 0.1151], ["N", 0.1667, 0.1667, 0.1151], ["N", 0.3333, 0.5, 0.1151], ["N", 0.5, 0.8333, 0.1151], ["N", 0.5, 0.3333, 0.1151], ["N", 0.6667, 0.6667, 0.1151], ["N", 0.8333, 1.0, 0.1151], ["N", 0.6667, 0.1667, 0.1151], ["N", 0.8333, 0.5, 0.1151], ["N", 0.0, 0.8333, 0.1151], ["N", 1.0, 0.3333, 0.1151], ["Ga", 0.1667, 0.6667, 0.1537], ["Ga", 0.3333, 1.0, 0.1537], ["Ga", 0.1667, 0.1667, 0.1537], ["Ga", 0.3333, 0.5, 0.1537], ["Ga", 0.5, 0.8333, 0.1537], ["Ga", 0.5, 0.3333, 0.1537], ["Ga", 0.6667, 0.6667, 0.1537], ["Ga", 0.8333, 1.0, 0.1537], ["Ga", 0.6667, 0.1667, 0.1537], ["Ga", 0.8333, 0.5, 0.1537], ["Ga", 0.0, 0.8333, 0.1537], ["Ga", 1.0, 0.3333, 0.1537], ["N", 0.0, 0.5, 0.1664], ["N", 0.1667, 0.8333, 0.1664], ["N", 0.0, 0.0, 0.1664], ["N", 0.1667, 0.3333, 0.1664], ["N", 0.3333, 0.6667, 0.1664], ["N", 0.3333, 0.1667, 0.1664], ["N", 0.5, 0.5, 0.1664], ["N", 0.6667, 0.8333, 0.1664], ["N", 0.5, 0.0, 0.1664], ["N", 0.6667, 0.3333, 0.1664], ["N", 0.8333, 0.6667, 0.1664], ["N", 0.8333, 0.1667, 0.1664], ["Ga", 0.0, 0.5, 0.205], ["Ga", 0.1667, 0.8333, 0.205], ["Ga", 0.0, 0.0, 0.205], ["Ga", 0.1667, 0.3333, 0.205], ["Ga", 0.3333, 0.6667, 0.205], ["Ga", 0.3333, 0.1667, 0.205], ["Ga", 0.5, 0.5, 0.205], ["Ga", 0.6667, 0.8333, 0.205], ["Ga", 0.5, 0.0, 0.205], ["Ga", 0.6667, 0.3333, 0.205], ["Ga", 0.8333, 0.6667, 0.205], ["Ga", 0.8333, 0.1667, 0.205], ["N", 0.1667, 0.6667, 0.2176], ["N", 0.3333, 1.0, 0.2176], ["N", 0.1667, 0.1667, 0.2176], ["N", 0.3333, 0.5, 0.2176], ["N", 0.5, 0.8333, 0.2176], ["N", 0.5, 0.3333, 0.2176], ["N", 0.6667, 0.6667, 0.2176], ["N", 0.8333, 1.0, 0.2176], ["N", 0.6667, 0.1667, 0.2176], ["N", 0.8333, 0.5, 0.2176], ["N", 0.0, 0.8333, 0.2176], ["N", 1.0, 0.3333, 0.2176], ["H", 0.3333, 1.0, 0.2377], ["H", 0.1667, 0.1667, 0.2377], ["H", 0.3333, 0.5, 0.2377], ["H", 0.5, 0.8333, 0.2377], ["H", 0.6667, 0.6667, 0.2377], ["H", 0.6667, 0.1667, 0.2377], ["H", 0.8333, 0.5, 0.2377], ["H", 0.0, 0.8333, 0.2377], ["H", 1.0, 0.3333, 0.2377], ["Ca", 0.0175, 0.5665, 0.7964], ["Ca", 0.3748, 0.3194, 0.613], ["O", 0.3266, 0.2732, 0.8164], ["Ca", 0.9496, 0.1564, 0.7185], ["Ca", 0.656, 0.6524, 0.6121], ["Ca", 0.7411, 0.0046, 0.8567], ["Ca", 0.483, 0.2887, 0.7834], ["Be", 0.046, 0.3692, 0.9504], ["O", 0.7269, 0.7001, 0.6864], ["Be", 0.2273, 0.7333, 0.9524], ["Be", 0.5635, 0.5747, 0.7714], ["O", 0.4316, 0.6885, 0.7136], ["Ca", 0.2729, 0.6559, 0.7557], ["Be", 0.853, 0.3088, 0.5985], ["Ca", 0.1397, 0.163, 0.8937], ["O", 0.9695, 0.6876, 0.902], ["O", 0.4942, 0.6848, 0.9137], ["O", 0.0014, 0.037, 0.5917], ["O", 0.7163, 0.0759, 0.8186], ["O", 0.6711, 0.3179, 0.9631], ["O", 0.6253, 0.479, 0.9082], ["Ca", 0.0382, 0.8832, 0.6152], ["Ca", 0.0665, 0.7918, 0.8579], ["Ca", 0.8425, 0.5132, 0.6178], ["Be", 0.9302, 0.2662, 0.6501], ["Ca", 0.8062, 0.5088, 0.7428], ["O", 0.0371, 0.5631, 0.7482], ["O", 0.656, 0.8386, 0.5916], ["Be", 0.6729, 0.1772, 0.9623], ["O", 0.5858, 0.789, 0.866], ["Ca", 0.306, 0.1488, 0.7158], ["O", 0.8424, 0.3073, 0.6318], ["Ca", 0.7861, 0.2292, 0.7839], ["O", 0.0495, 0.059, 0.9347], ["Ca", 0.374, 0.4574, 0.7303], ["O", 0.1994, 0.8623, 0.5877], ["Ca", 0.2028, 0.345, 0.7837], ["Ca", 0.7953, 0.5209, 0.8795], ["Be", 0.4878, 0.3457, 0.8917], ["O", 0.1325, 0.3002, 0.964], ["Ca", 0.9783, 0.8497, 0.6795], ["O", 0.2851, 0.6724, 0.5919], ["O", 0.3919, 0.5324, 0.8325], ["O", 0.9085, 0.1599, 0.8907], ["O", 0.4538, 0.0715, 0.7015], ["Be", 0.6033, 0.105, 0.8287], ["Be", 0.4592, 0.5584, 0.805], ["O", 0.5396, 0.0477, 0.8569], ["O", 0.5834, 0.535, 0.7998], ["Ca", 0.1215, 0.6051, 0.8981], ["O", 0.8165, 0.18, 0.9626], ["Be", 0.9541, 0.3065, 0.9017], ["O", 0.1114, 0.7383, 0.6785], ["Ca", 0.8143, 0.996, 0.6188], ["O", 0.3655, 0.3658, 0.688], ["Be", 0.0146, 0.4011, 0.7532], ["O", 0.0851, 0.3897, 0.92], ["O", 0.4824, 0.5001, 0.5892], ["Ca", 0.4813, 0.5644, 0.8762], ["O", 0.5652, 0.7288, 0.6488], ["O", 0.6019, 0.412, 0.6356], ["Ca", 0.8491, 0.4946, 0.9388], ["O", 0.9436, 0.2674, 0.6805], ["O", 0.8639, 0.2812, 0.7407], ["Ca", 0.3834, 0.5758, 0.6746], ["Ca", 0.6579, 0.6518, 0.9383], ["O", 0.4153, 0.5706, 0.7763], ["O", 0.4868, 0.4851, 0.9621], ["O", 0.0736, 0.0526, 0.7038], ["Be", 0.1363, 0.6644, 0.6553], ["O", 0.8997, 0.594, 0.84], ["O", 0.6856, 0.8487, 0.9611], ["O", 0.5058, 0.3896, 0.8578], ["Be", 0.4056, 0.3956, 0.8346], ["Ca", 0.7009, 0.4515, 0.8208], ["O", 0.153, 0.403, 0.7409], ["Ca", 0.4774, 0.825, 0.6164], ["O", 0.7815, 0.4334, 0.7008], ["Be", 0.3444, 0.0028, 0.5897], ["O", 0.8651, 0.3799, 0.899], ["Ca", 0.3708, 0.745, 0.8329], ["O", 0.8404, 0.8314, 0.6421], ["Be", 0.5647, 0.8146, 0.8947], ["Be", 0.185, 0.7279, 0.6007], ["Ca", 0.0593, 0.8501, 0.9344], ["Be", 0.7089, 0.7606, 0.6605], ["Ca", 0.0188, 0.4957, 0.6994], ["O", 0.0171, 0.3698, 0.7863], ["Ca", 0.6191, 0.4587, 0.6792], ["Ca", 0.6645, 0.1734, 0.8924], ["O", 0.4817, 0.9998, 0.59], ["O", 0.5311, 0.0424, 0.9645], ["Ca", 0.321, 0.4884, 0.9354], ["O", 0.0195, 0.2162, 0.6327], ["O", 0.1948, 0.0124, 0.8732], ["O", 0.7177, 0.9937, 0.7111], ["O", 0.4831, 0.201, 0.8986], ["Ca", 0.6639, 0.7728, 0.7217], ["O", 0.3128, 0.666, 0.9641], ["O", 0.1026, 0.6885, 0.6266], ["Ca", 0.3555, 0.9459, 0.8898], ["O", 0.1574, 0.8017, 0.967], ["Ca", 0.3922, 0.1546, 0.8464], ["O", 0.2467, 0.7115, 0.7976], ["O", 0.5593, 0.2007, 0.8152], ["O", 0.4963, 0.9789, 0.6476], ["O", 0.7652, 0.4209, 0.7828], ["Ca", 0.4933, 0.8486, 0.9428], ["Ca", 0.5165, 0.9049, 0.6905], ["O", 0.0126, 0.4772, 0.9631], ["O", 0.1736, 0.3225, 0.5904], ["Ca", 0.593, 0.1902, 0.6238], ["Ca", 0.1395, 0.4723, 0.6165], ["O", 0.1684, 0.028, 0.6493], ["O", 0.1879, 0.5585, 0.6594], ["O", 0.3449, 0.2684, 0.752], ["O", 0.8748, 0.1837, 0.5891], ["O", 0.849, 0.6759, 0.9605], ["O", 0.2637, 0.7851, 0.9239], ["O", 0.714, 0.3174, 0.5894], ["O", 0.2785, 0.1595, 0.9644], ["O", 0.8509, 0.6807, 0.5914], ["Ca", 0.8318, 0.0358, 0.9327], ["Be", 0.0325, 0.1946, 0.6002], ["Ca", 0.7126, 0.2073, 0.7055], ["Ca", 0.4743, 0.2893, 0.9399], ["O", 0.3492, 0.3519, 0.9034], ["Ca", 0.3046, 0.9603, 0.6663], ["Ca", 0.1389, 0.1937, 0.6681], ["O", 0.6207, 0.9621, 0.907], ["O", 0.2374, 0.7473, 0.8654], ["Be", 0.1514, 0.1689, 0.9542], ["O", 0.6307, 0.5836, 0.7456], ["O", 0.3505, 0.1439, 0.5895], ["O", 0.9808, 0.4657, 0.5893]]}, "definitions": "The barrier for holes is the channel's valence edge less the insulator's, and that for electrons is the insulator's conduction edge less the channel's. By our own rule, the glass's valence edge passes over one filled level for every 20 anions, which in oxides usually puts it 0.2 to 0.7 eV under the highest, and with nitrogen can put it further. Its conduction edge passes over up to as many empty levels that are spread over fewer than ten atoms.", "run_times": ["r²SCAN and HSE06 on the channel's crystal (4 atoms): 11 s on 16 vCPUs (Intel Xeon).", "melt, quench and vibrations of the glass with PET-MAD, 6 runs (120 atoms): 2,843 to 2,996 s each on 4 vCPUs (AMD EPYC).", "r²SCAN relaxation of the glass in the DFT code, 6 runs (120 atoms): 212 to 1,113 s each on 16 vCPUs (AMD EPYC, Intel Xeon).", "levels of the glass in the DFT code, once with HSE06 and twice with dielectric-dependent PBE0, 6 runs (120 atoms): 263 to 553 s each on 16 vCPUs (AMD EPYC, Intel Xeon).", "melt and quench of the insulator on the channel with PET-MAD, 10 runs (303 atoms): 1,235 to 3,299 s each on 16 vCPUs (AMD EPYC).", "r²SCAN relaxation of the stack in the DFT code, 10 runs (393 atoms): 587 to 1,064 s each on 16 vCPUs (AMD EPYC, Intel Xeon)."]}